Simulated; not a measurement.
{"formula": "K2MnTe2", "space_group": "Ibam", "property": "effective masses", "method": {"name": "r²SCAN+rVV10 without spin–orbit coupling or phonons, as the bare bands' conductivity masses, averaged over each edge's carriers at 300 K", "program": "The DFT code and BoltzTraP2 26.3.1", "known_error": "We have no test on magnets or on bands as narrow as its electrons' and holes', whose masses depend strongly on the functional, and whose real carriers often hop as small polarons."}, "notes": ["A carrier's mass is the harmonic mean over directions.", "The distance to the next band is the least at one k-point, among the states within 0.1 eV of the edge.", "Spin–orbit coupling on its heavy atoms can change the masses markedly.", "The moments are held in their order, which a real crystal may have lost at 300 K. Another order, even of nearly the same energy, can halve or double a heavy mass.", "Coordinates of k are in the reciprocal axes of the conventional cell.", "The remaining notes are on the crystal's structure and ground state.", "Without a U, the gap in r²SCAN+rVV10 of a compound with moments on an open d shell can be several times too narrow.", "With spin–orbit coupling a gap in r²SCAN+rVV10 is usually too narrow, so it needn't be nearer the real one than the gap without.", "r²SCAN+rVV10 can choose the wrong magnetic order, or give one to a crystal that really has none."], "caution": "Some of these results are doubtful; see the notes after them.", "values": {"electron_mass_mₑ": 5.8, "electron_masses_by_direction_mₑ": {"along a": 3.7, "along c": 7.5, "along b": 8.9}, "electron_density_of_states_mass_mₑ": 5.1, "effective_density_of_conduction_states_at_300_K_per_cm3": 2.9e+20, "conduction_bottom_at": "zone-boundary point k = (0, 1, 0)", "distance_to_the_next_conduction_band_of_its_spin_eV": 0.0, "hole_mass_mₑ": 4.5, "hole_masses_by_direction_mₑ": {"along c": 2.0, "along a": 11, "along b": 13}, "hole_density_of_states_mass_mₑ": 6.9, "effective_density_of_valence_states_at_300_K_per_cm3": 4.6e+20, "valence_top_at": "near k = (0, 0, 0.44)", "distance_to_the_next_valence_band_of_its_spin_eV": 0.01}, "structure": {"cell": {"a": 7.399, "b": 14.101, "c": 6.797}, "sites": [["K", "8j", 0.1757, 0.357, 0], ["Mn", "4a", 0, 0, 0.25], ["Te", "8j", 0.201, 0.1089, 0]], "relaxed_in": "r²SCAN+rVV10", "starting_structure": "a measured one from the Crystallography Open Database"}, "ground_state": {"method": "r²SCAN+rVV10", "program": "dft", "energy_above_hull_meV_per_atom": 0, "magnetic_order": "antiferromagnetic"}, "notes_on_the_results": {"notes": ["HSE06 puts the conduction bottom at Γ, so the electrons' masses may differ from these."]}, "run_times": {"this_property": ["r²SCAN+rVV10 single point with band energies, 6 runs (10 atoms, 135 k-points, spin-polarised): from 23 s (bands at 1 k-point) to 2.8 min (bands at 320 k-points) on 16 vCPUs, summing to 6.8 min.", "BoltzTraP2, band interpolation and Boltzmann transport (10 atoms, 20 bands, 371 irreducible k-points): 7 s on 4 vCPUs (AMD EPYC).", "Together these used 1.8 vCPU-hours."]}}